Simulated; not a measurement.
{"formula": "Ba2MnBr6", "space_group": "P2_1/c", "property": "relaxed structure and formation energy", "method": {"name": "r²SCAN+U+rVV10 (U = 1.7 eV on Mn)", "program": "dft", "known_error": "On oxides and halides with a U in our tests, it missed measured formation enthalpies by 0.03 eV per atom and volumes by 2% on average. Its competing phases and elements may have used any of our builds. Put on one zero, their energies agreed within 0.13 meV per atom in nine of ten, but about one magnetic run in fifty ended in another state."}, "notes": ["A learned potential took the relaxation's first steps, and DFT finished it. No distortion of lower symmetry was looked for, except any that an order of spins or orbitals brings, so the crystal may be unstable against one.", "The hull is built from a list of measured and predicted phases of these elements, in the same method. Most of those were relaxed by a learned potential and then loosely by DFT, which in a few left the potential's cell as it was.", "The energies of the metals with a U, and of O₂, F₂ and Cl₂, each have a shift that is fitted to measured formation enthalpies.", "A label such as Br1 counts that element's sites, in the structure's order.", "The formation energy is relative to bcc Ba, Mn's fitted energy and solid Br₂.", "Our list of phases has no other structure of this formula, so none was compared.", "In our tests on five chlorides and bromides, the gap in r²SCAN with a U was up to 1.5 eV too narrow.", "r²SCAN+U+rVV10 can choose the wrong magnetic order, or give one to a crystal that really has none."], "values": {"formation_energy_eV_per_atom": -2.119, "energy_above_hull_meV_per_atom": 5, "band_gap_eV": 4.03, "gap_is_direct": false, "least_direct_gap_eV": 4.06, "density_g_per_cm3": 4.66, "volume_Å3_per_atom": 32.06, "magnetic_order": "antiferromagnetic", "kind_of_order_is_decided_in_this_method": true, "net_moment_μB_per_formula_unit": 0.0, "dimensions_of_bonding": 3, "is_polar": false, "nearest_neighbours_Å": {"Mn–Br": 2.64, "Ba–Br": 3.24}, "neighbours": {"Ba": "9 Br (8 at 3.24 to 3.42 and 1 at 3.94 Å)", "Mn": "6 Br (2 at 2.64, 2 at 2.70 and 2 at 2.75 Å) [MnBr₆ octahedron, angles 85 to 95°]", "Br1": "1 Mn at 2.64 Å and 3 Ba (1 at 3.25, 1 at 3.29 and 1 at 3.94 Å)", "Br2": "1 Mn at 2.75 Å and 3 Ba (1 at 3.31, 1 at 3.36 and 1 at 3.39 Å)", "Br3": "1 Mn at 2.70 Å and 3 Ba (1 at 3.24, 1 at 3.32 and 1 at 3.42 Å)"}, "lowest_mixture_of_other_formulas": [{"formula": "BaBr2", "space_group": "Pnma", "share_of_atoms": 0.667, "formation_energy_eV_per_atom": -2.556, "structure_is_from": "the Materials Project"}, {"formula": "MnBr2", "space_group": "P-3m1", "share_of_atoms": 0.333, "formation_energy_eV_per_atom": -1.259, "structure_is_from": "the Materials Project"}], "energy_above_that_mixture_meV_per_atom": 5}, "structure": {"cell": {"a": 6.917, "b": 8.281, "c": 12.081, "beta": 123.49}, "sites": [["Ba", "4e", 0.2873, 0.106, 0.7427], ["Mn", "2a", 0, 0, 0], ["Br", "4e", 0.1621, 0.0194, 0.2555], ["Br", "4e", 0.2101, 0.7032, 0.049], ["Br", "4e", 0.3734, 0.1672, 0.0471]], "relaxed_in": "r²SCAN+U+rVV10 (U = 1.7 eV on Mn)", "before_relaxation": {"source": "a calculated one from the Alexandria database", "space_group": "P2_1/c", "cell": {"a": 7.216, "b": 8.396, "c": 12.339, "beta": 124.24}, "sites": [["Ba", "4e", 0.2812, 0.1073, 0.7443], ["Mn", "2a", 0, 0, 0], ["Br", "4e", 0.1473, 0.0228, 0.2498], ["Br", "4e", 0.211, 0.7058, 0.0527], ["Br", "4e", 0.3646, 0.1622, 0.05]]}}, "notes_on_the_results": {"notes": ["The lowest orders that were compared lie within 1 meV per magnetic atom of each other, so in this method the crystal would order only below about 10 K, if at all, unless other pairs of spins couple more strongly.", "Through its 9 Br, Ba shares faces with 2 Ba and 2 Mn, edges with 2 Ba and 1 Mn, and corners with 8 Ba and 1 Mn. Through its 6 Br, Mn shares faces with 4 Ba, edges with 2 Ba, and corners with 2 Ba.", "The relaxed crystal is itself among the listed phases, one from Alexandria.", "Occupations of the d shells' natural orbitals, out of 1 for each spin, with U = 1.7 eV on Mn: Mn, majority 1.00 × 5 and minority 0.11, 0.09, 0.03, 0.02 × 2.", "The band gap is indirect, from the zone-boundary point k = (0, 0.5, 0) to the zone-boundary point k = (0.5, 0, 0). The least direct gap lies at the zone-boundary point k = (0.5, 0, 0). Here k is in the reciprocal axes of the conventional cell."]}, "run_times": {"relaxation_and_ground_state": ["The learned potential PET-OMat, first guess at the structure, which DFT may not use (18 atoms): 7 s on 4 vCPUs (Intel Xeon).", "r²SCAN+U+rVV10 single point, 11 runs (spin-polarised): from 5 s (18 atoms, 18 k-points, light settings) to 30 s (18 atoms, 72 k-points) on 16 vCPUs, summing to 1.8 min.", "r²SCAN+U+rVV10 single point (18 atoms, 12 k-points, spin-polarised, light settings): 18 s on 4 vCPUs (Intel Xeon).", "r²SCAN+U+rVV10 relaxation (18 atoms, 24 k-points, spin-polarised, 5 steps): 13 s on 16 vCPUs (AMD EPYC).", "r²SCAN+U+rVV10 single point with band energies, 3 runs (18 atoms, 72 k-points, spin-polarised): from 15 s (bands at 15 k-points) to 40 s (bands at 79 k-points) on 16 vCPUs (AMD EPYC), summing to 82 s.", "Together these used 56 vCPU-minutes."]}}